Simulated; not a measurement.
{"formula": "NiPd6Pt", "space_group": "P4/mmm", "property": "orbital make-up of the electronic states", "method": {"name": "r²SCAN, with Löwdin's projections of the states", "program": "our DFT code", "known_error": "In our tests on 61 crystals, our DFT code and VASP agreed within 0.05 eV on a centre and 1 point on a share nine times in ten, but another choice of orbitals often changes a share by 10 to 60% of itself, and typically moves a centre by 0.1 eV, or by 0.3 for an early metal's d and 0.7 for a metal's p."}, "notes": ["Our DFT code projects the states on free atoms' orbitals, made orthogonal by Löwdin's method, and our own script averages over energy, so counts and shares are approximate.", "A shell's centre is the mean energy of the middle 80% of its filled states, over all its element's atoms, and its marks are the means around their 10% and 90% points. Its count includes its share of the bonds, so a formally empty shell has one too.", "Energies are from the Fermi level, and states are counted down to −12 eV. A shell may have gaps between its marks, so its centre is a mean and needn't be a level. Weight in a distant band can pull a mark far out, and the centre too.", "Densities of states are of both spins, and are converged to about 5%, except beside narrow peaks and in dips. Those at the Fermi level are averaged over about 0.1 eV, so beside a steep edge they take in its tail.", "The rest of the states lies in shells that aren't named, such as most elements' outer s, or in no orbital, as between the atoms. Most metals' empty p shells aren't projected on, so their neighbours' counts and shares take in part of that weight.", "These states are calculated without spin–orbit coupling, which would split Pt 5d.", "The remaining notes are on the crystal's structure and ground state.", "r²SCAN can give a metal moments that are too large, or that the real one lacks, and can choose the wrong order."], "values": {"filled_shells": {"Ni 3d": {"electrons_per_atom": 8.6, "centre_eV": -2.05, "lower_mark_eV": -4.0, "upper_mark_eV": -0.5}, "Pd 4d": {"electrons_per_atom": 9.3, "centre_eV": -2.78, "lower_mark_eV": -4.9, "upper_mark_eV": -0.6}, "Pt 5d": {"electrons_per_atom": 9.0, "centre_eV": -2.88, "lower_mark_eV": -5.1, "upper_mark_eV": -0.5}}, "states_at_the_fermi_level_per_eV_per_atom": 1.21, "mean_states_per_eV_per_atom_in_ranges_from_the_fermi_level": {"−1.5 to 0 eV": 1.69, "−0.3 to 0 eV": 1.37, "0 to 0.3 eV": 1.13, "0 to 1.5 eV": 0.52}, "shares_at_the_fermi_level_percent": {"Pd 4d": 66, "Ni 3d": 17, "Pt 5d": 12, "the rest": 6}, "states_at_the_fermi_level_per_eV_per_atom_of_its_element": {"Ni 3d": 1.61, "Pd 4d": 1.06, "Pt 5d": 1.15}}, "structure": {"cell": {"a": 3.874, "c": 7.746}, "sites": [["Ni", "1a", 0, 0, 0], ["Pd", "1c", 0.5, 0.5, 0], ["Pd", "1d", 0.5, 0.5, 0.5], ["Pd", "4i", 0, 0.5, 0.2416], ["Pt", "1b", 0, 0, 0.5]], "relaxed_in": "r²SCAN", "starting_structure": "a calculated one from the Alexandria database"}, "ground_state": {"method": "r²SCAN", "program": "our DFT code", "energy_above_hull_meV_per_atom": 37, "magnetic_order": "ferromagnetic"}, "notes_on_the_results": {"notes": ["Within 1.5 eV of the Fermi level the density of states, per eV and atom and averaged over about 0.1 eV, is highest (1.96) at the lower end of that range. Within 1.5 eV of the Fermi level it is lowest (0.25) at +0.95 eV."]}, "run_times": {"this_property": ["Our DFT code, r²SCAN single point with density of states (8 atoms, 405 k-points, 2,601-point k-mesh for the density of states, spin-polarised): 16 s on 16 vCPUs (AMD EPYC)."]}}